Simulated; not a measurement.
{"formula": "Li5ReN4", "space_group": "Pmmn", "property": "lattice thermal conductivity", "of": {"temperature_K": 300}, "method": {"name": "the phonons' Boltzmann equation with three-phonon, four-phonon and isotope scattering, and wave-like tunnelling between branches, on forces from r²SCAN", "program": "The DFT code, phono3py 4.13 and FourPhonon 1.3, with our own scripts for the force constants", "known_error": "In our test of r²SCAN near 300 K on 44 crystals that are bonded in three dimensions, it lay typically 13% above single crystals' measured values and 50% above polycrystals', and one in ten was off by a factor of 2."}, "notes": ["The crystal is taken as perfectly ordered, and any mixing of its elements on one kind of site, as in a solid solution, would usually lower the conductivity, and greatly if their masses differ widely.", "The conductivity is a mean over directions, for the perfect lattice as it is at 0 K, whether or not that survives to this temperature.", "The force constants were fitted to the forces in 70 randomly displaced supercells, with Born charges found by perturbation theory with r²SCAN.", "The strongest bonds set the cubic forces' share, which says little of a loosely held atom.", "The carriers' medians are weighted by the heat that each mode carries, and that of the free path needn't be the product of the other two. These medians follow whichever modes still carry the heat, so more scattering can raise them.", "Branches are counted from the lowest at each wavevector.", "The phonons' mesh has 315 wavevectors, and a listed mode's share of the heat is that of all its equivalent wavevectors together. The modes nearest Γ also stand for the longer waves that the mesh misses, so their shares, and those of the lowest frequencies, depend on the mesh.", "Tunnelling between branches is in the conductivity, and is left out of the shares of the heat and of the medians.", "An element's sites are numbered in the order in which the structure lists them.", "Wavevectors q are in the reciprocal axes of the conventional cell.", "The values leave out spin–orbit coupling.", "The remaining notes are on the crystal's structure and ground state.", "The gap in r²SCAN is typically 20 to 30% too narrow, by our tests."], "structure": {"origin_choice": 2, "cell": {"a": 6.602, "b": 6.683, "c": 4.866}, "sites": [["Li", "2a", 0.25, 0.25, 0.1983], ["Li", "8g", 0.0127, 0.5514, 0.2553], ["Re", "2b", 0.25, 0.75, 0.7775], ["N", "4e", 0.25, 0.5219, 0.9815], ["N", "4f", 0.5204, 0.25, 0.427]], "relaxed_in": "r²SCAN", "starting_structure": "a calculated one from the Materials Project"}, "values": {"conductivity_W_per_m_K": 8.4, "conductivity_by_axis_W_per_m_K": {"a": 9.1, "b": 7.8, "c": 8.4}, "isotopically_pure_conductivity_W_per_m_K": 8.5, "conductivity_in_100_nm_grains_W_per_m_K": 5.0, "conductivity_by_axis_within_one_100_nm_grain_W_per_m_K": {"a": 5.2, "b": 5.3, "c": 4.6}, "frequency_below_which_heat_is_carried_in_100_nm_grains_cm-1": {"50%": 79, "90%": 245}, "percent_of_heat_by_the_lowest_three_branches_in_100_nm_grains": 73, "lattice_thermal_diffusivity_mm2_per_s": 3.1, "isochoric_heat_capacity_MJ_per_m3_K": 2.7, "heat_carriers": {"median_free_path_nm": 55, "median_speed_km_per_s": 3.1, "median_lifetime_ps": 16, "percent_of_heat_capacity_that_carries_half_the_heat": 0.8}, "frequency_below_which_heat_is_carried_cm-1": {"50%": 63, "90%": 122}, "percent_of_heat_by_frequency_cm-1": {"0 to 50": 35, "50 to 100": 46, "100 to 150": 11, "150 to 200": 0, "200 to 250": 1, "250 to 300": 1, "over 300": 5}, "percent_of_heat_by_branch": {"1": 38, "2": 24, "3": 21, "4": 5, "5": 4, "6": 1, "7 to 60": 7}, "modes_that_carry_the_most_heat": [{"branch": 1, "at": "q = (0, 0, 1/9)", "equivalent_wavevectors": 2, "frequency_cm-1": 23, "speed_km_per_s": 3.0, "lifetime_ps": 220, "percent_of_heat": 4.9}, {"branch": 1, "at": "q = (1/7, 0, 1/9)", "equivalent_wavevectors": 4, "frequency_cm-1": 36, "speed_km_per_s": 3.3, "lifetime_ps": 92, "percent_of_heat": 4.5}, {"branch": 1, "at": "q = (1/7, 0, 0)", "equivalent_wavevectors": 2, "frequency_cm-1": 22, "speed_km_per_s": 3.1, "lifetime_ps": 180, "percent_of_heat": 4.1}, {"branch": 3, "at": "q = (0, 0, 1/9)", "equivalent_wavevectors": 2, "frequency_cm-1": 43, "speed_km_per_s": 5.4, "lifetime_ps": 36, "percent_of_heat": 2.7}, {"branch": 3, "at": "q = (1/7, 0, 0)", "equivalent_wavevectors": 2, "frequency_cm-1": 41, "speed_km_per_s": 5.5, "lifetime_ps": 39, "percent_of_heat": 2.7}, {"branch": 2, "at": "q = (1/7, 1/5, 1/9)", "equivalent_wavevectors": 8, "frequency_cm-1": 50, "speed_km_per_s": 3.4, "lifetime_ps": 25, "percent_of_heat": 2.5}, {"branch": 3, "at": "q = (1/7, 0, 1/9)", "equivalent_wavevectors": 4, "frequency_cm-1": 55, "speed_km_per_s": 4.9, "lifetime_ps": 19, "percent_of_heat": 2.1}, {"branch": 2, "at": "q = (1/7, 0, 0)", "equivalent_wavevectors": 2, "frequency_cm-1": 25, "speed_km_per_s": 3.5, "lifetime_ps": 71, "percent_of_heat": 1.9}], "heat_capacity_weighted_anharmonic_linewidth_percent_of_frequency": 2.0, "cubic_forces_at_classical_thermal_displacements_percent_of_harmonic": 17, "four_phonon_percent_of_heat_carrying_phonons_scattering": 4, "tunnelling_percent_of_conductivity": 5}, "ground_state": {"method": "r²SCAN", "program": "dft", "energy_above_hull_meV_per_atom": 0, "magnetic_order": "none"}, "notes_on_the_results": {"notes": ["The conductivity would be 4% higher without four-phonon scattering, and unchanged in the relaxation-time approximation.", "Our own correction for the longest sound waves, which phono3py's mesh samples poorly, gives 15% of the conductivity.", "The grains' walls are taken to scatter every phonon. The conductivity in grains includes 0.42 W/(m K) of tunnelling, which was calculated again with the walls' scattering added to the modes' widths. The values by axis within one grain include tunnelling.", "Tunnelling isn't calculated again for the mean values without four-phonon scattering and with one isotope of each element, but is held at 0.42 W/(m K).", "By the fitted force constants, the lowest optical mode at Γ is 119 cm⁻¹, moving the atoms mostly along b, with 72% of its kinetic energy on Re and 22% on N (21% on N1); and the lowest mode of the waves that double the cell, at q = (0, 0, 1/2), is 73 cm⁻¹, moving the atoms mostly along a, with 70% of its kinetic energy on Re, 20% on N (10% on N1) and 11% on Li. A mode can be low because its atoms are heavy, so these shares needn't show which atom is held most loosely.", "A separate calculation of its harmonic spectrum, by frozen waves, found no imaginary mode at its own wavevectors."]}, "run_times": {"this_property": ["Drawing of randomly displaced supercells: 2 s on 4 vCPUs (AMD EPYC).", "r²SCAN single point, 62 runs: from 5 s (100 atoms, 4 k-points) to 13 s (100 atoms, 2×2×2 k-mesh) on 16 vCPUs, summing to 9.2 min.", "r²SCAN single point, 12 runs: from 10 s to 16 s (both of those: 60 atoms, 6 k-points) on 4 vCPUs (AMD EPYC), summing to 2.6 min.", "r²SCAN DFPT permittivity and Born charges with their ground state (20 atoms, 48 k-points, further k-points of its own for the field's response): 11 s on 16 vCPUs (AMD EPYC).", "phono3py and FourPhonon, phonon Boltzmann transport with three-phonon scattering and randomly sampled four-phonon processes, after a fit of force constants to given forces (20 atoms, 315 three-phonon q-points): 4.4 min on 16 vCPUs (AMD EPYC).", "Together these used 3.9 vCPU-hours."]}}